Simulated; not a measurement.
{"formula": "Na4AgF5", "space_group": "Immm", "property": "point defect", "of": {"defect": "Na vacancy", "site": ["Na", "4i", 0, 0, 0.3977]}, "method": {"name": "r²SCAN supercell at one k-point, searched from several starting structures in PBEsol, corrected for its size, and set against HSE06's band edges", "program": "VASP 6.6.1, with our DFT code for the band edges and the permittivity, and pydefect 0.10.1 for the correction", "known_error": "This sort of defect wasn't checked systematically, but donors' levels deeper than 0.1 eV were 0.4 eV from measured ones on average, and anion vacancies' 0.6 eV, and localised holes were up to 0.8 eV too deep; formation energies were 0.5 eV off for Schottky and Frenkel pairs, nearly all in halides, and a like calculation of neutral oxygen vacancies was 0.8 eV off."}, "notes": ["The remaining notes are on the crystal's structure and ground state.", "r²SCAN puts Cu's and Ag's filled d levels too high, so such a compound's gap is typically 1 to 2 eV too narrow, and can close."], "caution": "Some of these results are doubtful; see the notes after them.", "structure": {"cell": {"a": 3.266, "b": 4.675, "c": 16.746}, "sites": [["Na", "4i", 0, 0, 0.2043], ["Na", "4i", 0, 0, 0.3977], ["Ag", "2a", 0, 0, 0], ["F", "2d", 0.5, 0, 0.5], ["F", "4j", 0.5, 0, 0.1116], ["F", "4j", 0.5, 0, 0.3012]], "relaxed_in": "r²SCAN", "starting_structure": "a calculated one, made by putting other elements into a structure from the Materials Project or the Crystallography Open Database and relaxing it with the learned potential PET-OMat"}, "values": {"host_band_gap_eV": 3.68, "stable_charges": [0, -1], "further_charges_may_be_stable": true, "transition_levels": [{"charges": "0/-1", "above_valence_band_eV": 1.82, "below_conduction_band_eV": 1.85, "kind": "hole localised at the defect"}], "formation_energy_with_fermi_level_at_valence_band_top_eV": {"0": -0.72, "-1": 1.1}, "formation_energy_with_fermi_level_in_mid_gap_eV": -0.74, "growth_for_these_energies": {"favours_the_defect": "most", "chemical_potentials_from_elements_at_0_K_eV": {"Na": -4.11}, "in_equilibrium_with": ["the phases into which the crystal would decompose, in its place", "solid NaF from the Materials Project", "solid NaAgF₂ (structure by analogy)", "solid Na₂AgF₄ from the Materials Project"]}, "opposite_growth": {"chemical_potentials_from_elements_at_0_K_eV": {"Na": -3.97}, "in_equilibrium_with": ["the phases into which the crystal would decompose, in its place", "solid NaF from the Materials Project", "solid NaAgF₂ (structure by analogy)", "solid NaAg₄F₄ from our own calculations"], "adds_to_formation_energy_eV": 0.14}, "unpaired_electrons": {"0": 1, "-1": 0}, "capture_of_a_carrier": {"charge_before": 0, "captures": "electron", "zero_phonon_line_eV": 1.85, "relaxation_energy_eV": 1.57, "mean_phonon_energy_meV": 44, "huang_rhys_factor": 35.3, "classical_barrier_to_nonradiative_capture_eV": 0.01, "emission_peak_if_radiative_eV": null, "emission_width_at_300_K_eV": null}}, "ground_state": {"method": "r²SCAN", "program": "our DFT code", "energy_above_hull_meV_per_atom": 15, "magnetic_order": "none"}, "notes_on_the_results": {"notes": ["Its formation energy is below zero at every Fermi level, so either the crystal takes up this defect in bulk, or a competing phase that would limit it isn't listed.", "Charges from +1 to −1 were calculated, in a supercell of 60 atoms whose images lie 9.8 Å apart. There, at one mean-value k-point, away from Γ, VASP relaxed seven defect structures with PBEsol, and then, with r²SCAN, the best at each charge that the defect held. A relaxation stops, often at its first step in the second functional, once it is predicted to gain under 4 meV more in the first or 8 meV in the second, and that gain is counted. One that runs out of steps may have up to 50 meV left. The size correction (after Kumagai and Oba) uses a static permittivity of 5.4 to 6.7 by axis. Of two sites it is on the one that is lowest at a charge of −1, by 0.19 eV in PBEsol. Its other charges were started only there, and on another site its levels may differ.", "Aligned by the mean electrostatic potential, HSE06's valence-band top lies 1.03 eV below r²SCAN's, and its conduction-band bottom 0.46 eV above r²SCAN's, whose gap is 2.19 eV with the supercell's settings. Unless it is said below, a deep level stays put while those edges move, so its depth changes by that edge's shift.", "At the level (0/−1) the hole is localised on a single Ag (one with 5 F neighbours). Its energy is taken from the orbital that it empties, in the distorted cell with that orbital filled, since r²SCAN would spread it out, and moves with the valence-band top from r²SCAN to HSE06. It isn't known whether the defect can turn positive, since no starting structure put a second hole into the first one's distortion.", "At a charge of −1, its 6 nearest F (at first 2.30 to 2.37 Å away) move about 0.2 Å outwards. At a charge of 0 the defect has the localised hole. 76% of its orbital is on one Ag. The Ag's 5 bonds to F, of 2.30 to 2.50 Å, shorten by between 0.03 and 0.24 Å.", "These energies put the crystal 15 meV per atom above its competing phases of other formulas, which is within the functional's error, so it is taken as level with them, which narrows the chemical potentials' range or fixes them.", "At a charge of 0 the defect can capture an electron from the conduction-band bottom, which frees 1.85 eV. The atoms then move, by 3.9 amu^½ Å in mass-weighted distance, and give 1.57 eV to phonons, so the emission peaks at 0.29 eV. Of that relaxation, 0.56 eV is the correction for the cell's size, mostly for the ions' polarisation beyond it. The motion and its forces are only those within the cell. By the forces that set off that motion, the phonons' mean energy is 44 meV, and so the Huang–Rhys factor is 35. That makes the band 0.62 eV wide at half its height in the cold, and 0.75 eV at 300 K. The two states' parabolas cross 0.01 eV up, which is the classical barrier to capture without light. Any error in HSE06's gap passes into these energies. Stiff modes rule the phonons' mean energy, so the Huang–Rhys factor is a lower bound. By these energies so much of what the capture frees goes to phonons that it would hardly give light, so its peak and width are only for information. The electron is taken from its band's edge, though by this method it first traps itself in this crystal, by 0.42 eV, which would lower the zero-phonon line by as much. In our tests in GaN, this method's emission peaks were 0.15 to 0.9 eV too low.", "By this method a hole also traps itself in the perfect crystal, by 1.19 eV, so no more than the rest of its depth binds it to the defect.", "F₂ is taken as no richer than at 1000 K and 1 bar, and all else is at 0 K. With the Fermi level less than 2.58 eV below the conduction-band bottom its energy is below zero, so it would form until it had pushed the Fermi level back.", "HSE06 often makes so wide a gap too narrow, by a few tenths of an eV or, in the widest, by over 2 eV, so levels may lie further from one edge or both than is given, and one just inside the true gap may be missed. The edges' error also passes into the formation energies of charged states, and of those with a shallow or localised carrier."]}, "run_times": {"this_property": ["Our DFT code, r²SCAN single point (10 atoms, 80 k-points): 6 s on 4 vCPUs (Intel Xeon).", "Our DFT code, HSE06 single point with band energies (10 atoms, 100 k-points, bands at 1 k-point): 17 s on 16 vCPUs (AMD EPYC).", "Our DFT code, r²SCAN single point with band energies (10 atoms, 200 k-points, bands at 4 k-points): 12 s on 4 vCPUs (Intel Xeon).", "Our DFT code, r²SCAN DFPT Γ-point phonons, permittivity and Born charges with their ground state (10 atoms, 80 k-points, further k-points of its own for the field's response): 33 s on 16 vCPUs (Intel Xeon).", "pydefect, finite-size charge corrections, 10 runs: 2 to 3 s each on 4 vCPUs, summing to 24 s.", "Its runs, timed or not, include those on the perfect crystal, and any on an element, but not those behind its hull of competing phases."]}}